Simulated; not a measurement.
{"material": "amorphous Nb₀.₈Hf₀.₂O₂.₄ on GaN", "family": "amorphous insulators on GaN and silicon carbide", "design": {"channel": "GaN", "host": "Nb", "guest": "Hf", "share": 0.2, "nitrogen": 0}, "what": "one periodic stack of amorphous Nb₀.₈Hf₀.₂O₂.₄ and GaN(0001), with two interfaces", "formula": "Ga120Hf6Nb24H18N120O81", "method": "Quenched from the melt with the learned potential PET-MAD, and partly relaxed in r²SCAN with the channel's inner planes held. The barriers use this stack's line-up, HSE06 edges for the channel, and dielectric-dependent PBE0 edges for the vibrating glass. The channel is two mirrored halves, whose backs are capped with hydrogen and face each other across a gap.", "check_against_measurements": {"summary": "Barriers for holes were compared with 18 photoemission values from three groups, mostly of simple oxides on GaN. A change of insulator within one group's values was 0.63 eV off, against 1.03 eV for predicting no change, but among the metal oxides alone it was hardly better than predicting no change. Barriers for electrons failed the same check (1.6 eV off, no better than no change), and oxynitrides, the interface's own dipole and the other properties are unchecked.", "properties": {"barrier for holes": {"bar": "missed, with an error in a change of 0.63 eV, where 0.5 was allowed and predicting no change gives 1.03", "least_change_taken_as_resolved": "0.65 eV"}}, "failed": {"barrier for electrons": "an error in a change of 1.63 eV, against a bar of 0.50 and 1.60 for predicting no change"}}, "known_limit": "Against 12 measured cases on GaN and SiC, ten of this method's conduction edges were within about 0.8 eV, as often high as low. MgO's was about 3 eV too low, and that of an oxide of Al and Ti 1.5 eV too high. So a change in the barrier for electrons between insulators was no better than predicting none.", "caveats": ["By our own rule, a cell is partly crystallised if its cations' strongest Bragg peak is over half a perfect crystal's. Glassy ones have 0.15 to 0.4 of it, and some lie between.", "The hybrid's gaps of these glasses can miss those of real films by about 2 eV either way. Silica's is 9.9 eV against a measured 8.9 (Afanas'ev and Stesmans, 2000), and MgO's barriers on GaN are 2.3 eV for holes and 0.1 for electrons, against a measured 1.2 and 2.8 (Supardan and colleagues, 2019)."], "quench_ps": 13.8, "partly_crystallised": false, "strongest_bragg_peak_of_the_cations": 0.227, "barriers_ev": {"electrons": 0.349, "holes": 1.635}, "r2scan_gap_at_one_k_point_ev": 2.095, "largest_force_left_ev_angstrom": 0.428, "structure_from_learned_potential": {"lattice_angstrom": [[9.567, 5.524, 0.0], [-9.567, 5.524, 0.0], [0.0, 0.0, 49.07]], "sites_fractional": [["Ga", 0.0084, 0.4981, 0.5719], ["Ga", 0.1576, 0.8228, 0.5725], ["Ga", 0.0, 0.9992, 0.5698], ["Ga", 0.1705, 0.3315, 0.5701], ["Ga", 0.3347, 0.6657, 0.5717], ["Ga", 0.3359, 0.166, 0.5724], ["Ga", 0.5045, 0.501, 0.5729], ["Ga", 0.6643, 0.8313, 0.5704], ["Ga", 0.5003, 0.0015, 0.5727], ["Ga", 0.6838, 0.3467, 0.5757], ["Ga", 0.8332, 0.6731, 0.5697], ["Ga", 0.8332, 0.1636, 0.5721], ["N", 0.1709, 0.6639, 0.5581], ["N", 0.3293, 0.9946, 0.5606], ["N", 0.1701, 0.1659, 0.5578], ["N", 0.3373, 0.4995, 0.5588], ["N", 0.4976, 0.8343, 0.5584], ["N", 0.5077, 0.3344, 0.5613], ["N", 0.6645, 0.666, 0.5577], ["N", 0.8321, 0.9975, 0.5581], ["N", 0.6685, 0.1721, 0.5602], ["N", 0.8445, 0.5077, 0.5584], ["N", 0.0012, 0.8358, 0.5573], ["N", 0.0005, 0.3286, 0.5589], ["Ga", 0.1672, 0.6662, 0.5189], ["Ga", 0.3326, 0.9988, 0.5198], ["Ga", 0.1674, 0.1665, 0.5185], ["Ga", 0.3345, 0.5004, 0.519], ["Ga", 0.4991, 0.8335, 0.5189], ["Ga", 0.502, 0.3338, 0.5202], ["Ga", 0.6661, 0.6664, 0.5184], ["Ga", 0.833, 0.9997, 0.5186], ["Ga", 0.6669, 0.1682, 0.5199], ["Ga", 0.8347, 0.5004, 0.5191], ["Ga", 0.0005, 0.8335, 0.5183], ["Ga", 0.9996, 0.3327, 0.5189], ["N", 0.0, 0.5, 0.5058], ["N", 0.1667, 0.8333, 0.5058], ["N", 0.0, 0.0, 0.5058], ["N", 0.1667, 0.3333, 0.5058], ["N", 0.3333, 0.6667, 0.5058], ["N", 0.3333, 0.1667, 0.5058], ["N", 0.5, 0.5, 0.5058], ["N", 0.6667, 0.8333, 0.5058], ["N", 0.5, 0.0, 0.5058], ["N", 0.6667, 0.3333, 0.5058], ["N", 0.8333, 0.6667, 0.5058], ["N", 0.8333, 0.1667, 0.5058], ["Ga", 0.0, 0.5, 0.4659], ["Ga", 0.1667, 0.8333, 0.4659], ["Ga", 0.0, 0.0, 0.4659], ["Ga", 0.1667, 0.3333, 0.4659], ["Ga", 0.3333, 0.6667, 0.4659], ["Ga", 0.3333, 0.1667, 0.4659], ["Ga", 0.5, 0.5, 0.4659], ["Ga", 0.6667, 0.8333, 0.4659], ["Ga", 0.5, 0.0, 0.4659], ["Ga", 0.6667, 0.3333, 0.4659], ["Ga", 0.8333, 0.6667, 0.4659], ["Ga", 0.8333, 0.1667, 0.4659], ["N", 0.1667, 0.6667, 0.4529], ["N", 0.3333, 1.0, 0.4529], ["N", 0.1667, 0.1667, 0.4529], ["N", 0.3333, 0.5, 0.4529], ["N", 0.5, 0.8333, 0.4529], ["N", 0.5, 0.3333, 0.4529], ["N", 0.6667, 0.6667, 0.4529], ["N", 0.8333, 1.0, 0.4529], ["N", 0.6667, 0.1667, 0.4529], ["N", 0.8333, 0.5, 0.4529], ["N", 0.0, 0.8333, 0.4529], ["N", 1.0, 0.3333, 0.4529], ["Ga", 0.1667, 0.6667, 0.413], ["Ga", 0.3333, 1.0, 0.413], ["Ga", 0.1667, 0.1667, 0.413], ["Ga", 0.3333, 0.5, 0.413], ["Ga", 0.5, 0.8333, 0.413], ["Ga", 0.5, 0.3333, 0.413], ["Ga", 0.6667, 0.6667, 0.413], ["Ga", 0.8333, 1.0, 0.413], ["Ga", 0.6667, 0.1667, 0.413], ["Ga", 0.8333, 0.5, 0.413], ["Ga", 0.0, 0.8333, 0.413], ["Ga", 1.0, 0.3333, 0.413], ["N", 0.0, 0.5, 0.4], ["N", 0.1667, 0.8333, 0.4], ["N", 0.0, 0.0, 0.4], ["N", 0.1667, 0.3333, 0.4], ["N", 0.3333, 0.6667, 0.4], ["N", 0.3333, 0.1667, 0.4], ["N", 0.5, 0.5, 0.4], ["N", 0.6667, 0.8333, 0.4], ["N", 0.5, 0.0, 0.4], ["N", 0.6667, 0.3333, 0.4], ["N", 0.8333, 0.6667, 0.4], ["N", 0.8333, 0.1667, 0.4], ["Ga", 0.0, 0.5, 0.3601], ["Ga", 0.1667, 0.8333, 0.3601], ["Ga", 0.0, 0.0, 0.3601], ["Ga", 0.1667, 0.3333, 0.3601], ["Ga", 0.3333, 0.6667, 0.3601], ["Ga", 0.3333, 0.1667, 0.3601], ["Ga", 0.5, 0.5, 0.3601], ["Ga", 0.6667, 0.8333, 0.3601], ["Ga", 0.5, 0.0, 0.3601], ["Ga", 0.6667, 0.3333, 0.3601], ["Ga", 0.8333, 0.6667, 0.3601], ["Ga", 0.8333, 0.1667, 0.3601], ["N", 0.1667, 0.6667, 0.347], ["N", 0.3333, 1.0, 0.347], ["N", 0.1667, 0.1667, 0.347], ["N", 0.3333, 0.5, 0.347], ["N", 0.5, 0.8333, 0.347], ["N", 0.5, 0.3333, 0.347], ["N", 0.6667, 0.6667, 0.347], ["N", 0.8333, 1.0, 0.347], ["N", 0.6667, 0.1667, 0.347], ["N", 0.8333, 0.5, 0.347], ["N", 0.0, 0.8333, 0.347], ["N", 1.0, 0.3333, 0.347], ["H", 0.3333, 1.0, 0.3262], ["H", 0.1667, 0.1667, 0.3262], ["H", 0.3333, 0.5, 0.3262], ["H", 0.5, 0.8333, 0.3262], ["H", 0.6667, 0.6667, 0.3262], ["H", 0.6667, 0.1667, 0.3262], ["H", 0.8333, 0.5, 0.3262], ["H", 0.0, 0.8333, 0.3262], ["H", 1.0, 0.3333, 0.3262], ["Ga", 0.9973, 0.5022, 0.0005], ["Ga", 0.1671, 0.8377, 0.0018], ["Ga", 0.9989, 0.001, 0.9992], ["Ga", 0.1626, 0.3371, 0.9981], ["Ga", 0.3293, 0.6664, 0.0008], ["Ga", 0.3327, 0.1702, 0.9997], ["Ga", 0.4955, 0.4987, 0.0026], ["Ga", 0.6755, 0.8284, 0.9977], ["Ga", 0.4996, 0.9998, 0.0005], ["Ga", 0.6655, 0.3368, 0.9999], ["Ga", 0.829, 0.6798, 0.0007], ["Ga", 0.8338, 0.1688, 0.9996], ["N", 0.1651, 0.6699, 0.0133], ["N", 0.3354, 0.0045, 0.0131], ["N", 0.1665, 0.1716, 0.0124], ["N", 0.3279, 0.5002, 0.013], ["N", 0.504, 0.8321, 0.0116], ["N", 0.4981, 0.3323, 0.0141], ["N", 0.6579, 0.6626, 0.0151], ["N", 0.8321, 1.0, 0.0125], ["N", 0.6659, 0.1687, 0.0121], ["N", 0.8316, 0.5083, 0.0116], ["N", 0.0019, 0.838, 0.0139], ["N", 0.9975, 0.3365, 0.0135], ["Ga", 0.1664, 0.6669, 0.0531], ["Ga", 0.334, 0.0013, 0.053], ["Ga", 0.1667, 0.1677, 0.0522], ["Ga", 0.3319, 0.4994, 0.0528], ["Ga", 0.5015, 0.8328, 0.0521], ["Ga", 0.4996, 0.3327, 0.0532], ["Ga", 0.6656, 0.6668, 0.0538], ["Ga", 0.833, 0.9995, 0.0523], ["Ga", 0.6671, 0.167, 0.0525], ["Ga", 0.833, 0.5014, 0.0523], ["Ga", 0.0002, 0.8344, 0.0532], ["Ga", 0.0001, 0.3334, 0.0527], ["N", 0.0, 0.5, 0.066], ["N", 0.1667, 0.8333, 0.066], ["N", 0.0, 0.0, 0.066], ["N", 0.1667, 0.3333, 0.066], ["N", 0.3333, 0.6667, 0.066], ["N", 0.3333, 0.1667, 0.066], ["N", 0.5, 0.5, 0.066], ["N", 0.6667, 0.8333, 0.066], ["N", 0.5, 0.0, 0.066], ["N", 0.6667, 0.3333, 0.066], ["N", 0.8333, 0.6667, 0.066], ["N", 0.8333, 0.1667, 0.066], ["Ga", 0.0, 0.5, 0.1059], ["Ga", 0.1667, 0.8333, 0.1059], ["Ga", 0.0, 0.0, 0.1059], ["Ga", 0.1667, 0.3333, 0.1059], ["Ga", 0.3333, 0.6667, 0.1059], ["Ga", 0.3333, 0.1667, 0.1059], ["Ga", 0.5, 0.5, 0.1059], ["Ga", 0.6667, 0.8333, 0.1059], ["Ga", 0.5, 0.0, 0.1059], ["Ga", 0.6667, 0.3333, 0.1059], ["Ga", 0.8333, 0.6667, 0.1059], ["Ga", 0.8333, 0.1667, 0.1059], ["N", 0.1667, 0.6667, 0.1189], ["N", 0.3333, 1.0, 0.1189], ["N", 0.1667, 0.1667, 0.1189], ["N", 0.3333, 0.5, 0.1189], ["N", 0.5, 0.8333, 0.1189], ["N", 0.5, 0.3333, 0.1189], ["N", 0.6667, 0.6667, 0.1189], ["N", 0.8333, 1.0, 0.1189], ["N", 0.6667, 0.1667, 0.1189], ["N", 0.8333, 0.5, 0.1189], ["N", 0.0, 0.8333, 0.1189], ["N", 1.0, 0.3333, 0.1189], ["Ga", 0.1667, 0.6667, 0.1588], ["Ga", 0.3333, 1.0, 0.1588], ["Ga", 0.1667, 0.1667, 0.1588], ["Ga", 0.3333, 0.5, 0.1588], ["Ga", 0.5, 0.8333, 0.1588], ["Ga", 0.5, 0.3333, 0.1588], ["Ga", 0.6667, 0.6667, 0.1588], ["Ga", 0.8333, 1.0, 0.1588], ["Ga", 0.6667, 0.1667, 0.1588], ["Ga", 0.8333, 0.5, 0.1588], ["Ga", 0.0, 0.8333, 0.1588], ["Ga", 1.0, 0.3333, 0.1588], ["N", 0.0, 0.5, 0.1718], ["N", 0.1667, 0.8333, 0.1718], ["N", 0.0, 0.0, 0.1718], ["N", 0.1667, 0.3333, 0.1718], ["N", 0.3333, 0.6667, 0.1718], ["N", 0.3333, 0.1667, 0.1718], ["N", 0.5, 0.5, 0.1718], ["N", 0.6667, 0.8333, 0.1718], ["N", 0.5, 0.0, 0.1718], ["N", 0.6667, 0.3333, 0.1718], ["N", 0.8333, 0.6667, 0.1718], ["N", 0.8333, 0.1667, 0.1718], ["Ga", 0.0, 0.5, 0.2117], ["Ga", 0.1667, 0.8333, 0.2117], ["Ga", 0.0, 0.0, 0.2117], ["Ga", 0.1667, 0.3333, 0.2117], ["Ga", 0.3333, 0.6667, 0.2117], ["Ga", 0.3333, 0.1667, 0.2117], ["Ga", 0.5, 0.5, 0.2117], ["Ga", 0.6667, 0.8333, 0.2117], ["Ga", 0.5, 0.0, 0.2117], ["Ga", 0.6667, 0.3333, 0.2117], ["Ga", 0.8333, 0.6667, 0.2117], ["Ga", 0.8333, 0.1667, 0.2117], ["N", 0.1667, 0.6667, 0.2248], ["N", 0.3333, 1.0, 0.2248], ["N", 0.1667, 0.1667, 0.2248], ["N", 0.3333, 0.5, 0.2248], ["N", 0.5, 0.8333, 0.2248], ["N", 0.5, 0.3333, 0.2248], ["N", 0.6667, 0.6667, 0.2248], ["N", 0.8333, 1.0, 0.2248], ["N", 0.6667, 0.1667, 0.2248], ["N", 0.8333, 0.5, 0.2248], ["N", 0.0, 0.8333, 0.2248], ["N", 1.0, 0.3333, 0.2248], ["H", 0.3333, 1.0, 0.2455], ["H", 0.1667, 0.1667, 0.2455], ["H", 0.3333, 0.5, 0.2455], ["H", 0.5, 0.8333, 0.2455], ["H", 0.6667, 0.6667, 0.2455], ["H", 0.6667, 0.1667, 0.2455], ["H", 0.8333, 0.5, 0.2455], ["H", 0.0, 0.8333, 0.2455], ["H", 1.0, 0.3333, 0.2455], ["O", 0.4609, 0.6499, 0.8576], ["O", 0.4666, 0.9578, 0.9631], ["O", 0.0374, 0.3476, 0.9156], ["O", 0.0706, 0.923, 0.8465], ["Nb", 0.1254, 0.5077, 0.9367], ["O", 0.811, 0.7934, 0.9733], ["Nb", 0.1424, 0.3618, 0.8307], ["Nb", 0.2133, 0.2326, 0.7478], ["O", 0.5266, 0.914, 0.7086], ["O", 0.0114, 0.0071, 0.6076], ["O", 0.6988, 0.5067, 0.761], ["Hf", 0.148, 0.4438, 0.6356], ["O", 0.161, 0.1853, 0.7111], ["O", 0.816, 0.1258, 0.609], ["O", 0.1628, 0.7175, 0.7801], ["O", 0.6875, 0.7838, 0.7112], ["Nb", 0.2495, 0.1079, 0.8269], ["O", 0.943, 0.4612, 0.7765], ["O", 0.3011, 0.9275, 0.7438], ["Nb", 0.1542, 0.1415, 0.6275], ["O", 0.9991, 0.7659, 0.7446], ["Nb", 0.5567, 0.4048, 0.7874], ["O", 0.3134, 0.8282, 0.8642], ["O", 0.2162, 0.7489, 0.6935], ["O", 0.9368, 0.5966, 0.8245], ["O", 0.6002, 0.8035, 0.9537], ["Nb", 0.5057, 0.3541, 0.9445], ["O", 0.6798, 0.328, 0.7978], ["O", 0.5161, 0.0045, 0.6105], ["O", 0.1665, 0.5145, 0.8586], ["Nb", 0.8569, 0.4127, 0.8134], ["O", 0.0539, 0.0508, 0.9622], ["O", 0.247, 0.9752, 0.8045], ["O", 0.4109, 0.2494, 0.813], ["Nb", 0.9263, 0.7698, 0.8318], ["O", 0.8328, 0.6491, 0.8703], ["O", 0.1372, 0.1939, 0.8182], ["O", 0.8239, 0.6826, 0.6073], ["O", 0.2993, 0.6635, 0.9621], ["Hf", 0.8845, 0.5621, 0.7457], ["O", 0.1757, 0.3212, 0.6081], ["O", 0.0045, 0.5048, 0.9629], ["O", 0.5007, 0.4907, 0.9652], ["O", 0.9711, 0.8157, 0.796], ["O", 0.1464, 0.0627, 0.7638], ["Nb", 0.1408, 0.8667, 0.7708], ["Nb", 0.4488, 0.817, 0.9414], ["O", 0.0261, 0.484, 0.6104], ["Nb", 0.1351, 0.9686, 0.9378], ["O", 0.1488, 0.3569, 0.9609], ["Nb", 0.4795, 0.6484, 0.631], ["Nb", 0.9165, 0.5961, 0.6212], ["O", 0.1625, 0.1444, 0.9134], ["O", 0.9562, 0.3149, 0.825], ["O", 0.0626, 0.5486, 0.7299], ["O", 0.147, 0.0682, 0.6613], ["Nb", 0.3495, 0.819, 0.7223], ["O", 0.8532, 0.5265, 0.7065], ["Nb", 0.3954, 0.9958, 0.8849], ["Hf", 0.1569, 0.5351, 0.7648], ["O", 0.334, 0.676, 0.7446], ["Nb", 0.0111, 0.1133, 0.6832], ["O", 0.8651, 0.0925, 0.7062], ["Nb", 0.6351, 0.6404, 0.8632], ["Hf", 0.7641, 0.7922, 0.933], ["O", 0.2708, 0.9695, 0.9134], ["Nb", 0.7001, 0.9167, 0.6912], ["O", 0.7346, 0.5889, 0.9293], ["O", 0.7571, 0.7771, 0.8378], ["O", 0.2462, 0.3283, 0.8628], ["O", 0.778, 0.3987, 0.9029], ["O", 0.6445, 0.3387, 0.9624], ["O", 0.3364, 0.5229, 0.6542], ["O", 0.5586, 0.4381, 0.8687], ["O", 0.8568, 0.9877, 0.9216], ["O", 0.4001, 0.3403, 0.7604], ["O", 0.4808, 0.9126, 0.9075], ["Nb", 0.6421, 0.3217, 0.8774], ["O", 0.7574, 0.359, 0.8482], ["O", 0.3121, 0.163, 0.6098], ["O", 0.6272, 0.8204, 0.6072], ["O", 0.519, 0.5321, 0.6107], ["O", 0.0729, 0.6157, 0.9135], ["O", 0.8514, 0.1606, 0.9633], ["O", 0.3201, 0.6358, 0.9122], ["O", 0.0639, 0.2415, 0.6532], ["Nb", 0.3159, 0.6603, 0.8743], ["O", 0.6556, 0.7261, 0.8953], ["O", 0.9592, 0.6365, 0.6584], ["O", 0.0857, 0.7416, 0.6057], ["O", 0.9727, 0.8214, 0.9222], ["O", 0.2226, 0.4858, 0.8034], ["O", 0.5727, 0.124, 0.8718], ["O", 0.4782, 0.2399, 0.907], ["O", 0.6853, 0.065, 0.6622], ["O", 0.5826, 0.5323, 0.8115], ["O", 0.8715, 0.9465, 0.6689], ["Hf", 0.8909, 0.6117, 0.9067], ["O", 0.3537, 0.1938, 0.9609], ["O", 0.3983, 0.4129, 0.9154], ["Nb", 0.03, 0.5851, 0.6901], ["Nb", 0.3146, 0.2691, 0.8917], ["O", 0.7607, 0.4147, 0.61], ["O", 0.5841, 0.8021, 0.6565], ["O", 0.0551, 0.4594, 0.6709], ["O", 0.3254, 0.637, 0.6101], ["Hf", 0.9887, 0.1721, 0.938], ["Nb", 0.6602, 0.996, 0.6284], ["O", 0.1353, 0.3422, 0.7566], ["O", 0.1634, 0.8718, 0.9647], ["O", 0.3244, 0.1161, 0.8644]]}, "structure_after_r2scan": {"lattice_angstrom": [[9.567, 5.524, 0.0], [-9.567, 5.524, 0.0], [0.0, 0.0, 49.07]], "sites_fractional": [["Ga", 0.0088, 0.4988, 0.572], ["Ga", 0.1565, 0.822, 0.5728], ["Ga", 0.0001, 1.0, 0.5697], ["Ga", 0.1694, 0.3319, 0.5711], ["Ga", 0.3369, 0.6705, 0.5699], ["Ga", 0.3352, 0.1664, 0.5729], ["Ga", 0.5025, 0.5028, 0.5732], ["Ga", 0.6654, 0.8332, 0.5711], ["Ga", 0.5013, 0.0027, 0.5728], ["Ga", 0.6826, 0.3462, 0.5756], ["Ga", 0.8323, 0.6733, 0.5698], ["Ga", 0.8331, 0.1645, 0.5721], ["N", 0.1696, 0.6649, 0.5578], ["N", 0.3289, 0.9949, 0.5609], ["N", 0.1704, 0.1674, 0.5581], ["N", 0.3352, 0.4998, 0.5589], ["N", 0.5016, 0.8384, 0.5579], ["N", 0.5067, 0.3357, 0.5616], ["N", 0.6635, 0.6669, 0.5579], ["N", 0.8327, 0.9988, 0.5582], ["N", 0.6689, 0.1732, 0.5601], ["N", 0.8443, 0.5081, 0.5587], ["N", 0.0007, 0.836, 0.5575], ["N", 0.0008, 0.3297, 0.559], ["Ga", 0.1666, 0.6663, 0.5186], ["Ga", 0.3324, 0.9988, 0.52], ["Ga", 0.1675, 0.167, 0.5187], ["Ga", 0.3339, 0.4999, 0.519], ["Ga", 0.5003, 0.8345, 0.5187], ["Ga", 0.5019, 0.334, 0.5203], ["Ga", 0.6658, 0.6667, 0.5186], ["Ga", 0.8329, 0.9998, 0.5187], ["Ga", 0.6669, 0.1683, 0.5199], ["Ga", 0.8348, 0.5006, 0.5192], ["Ga", 0.0004, 0.8335, 0.5184], ["Ga", 0.9999, 0.3329, 0.519], ["N", 0.0, 0.5, 0.5058], ["N", 0.1667, 0.8333, 0.5058], ["N", 0.0, 0.0, 0.5058], ["N", 0.1667, 0.3333, 0.5058], ["N", 0.3333, 0.6667, 0.5058], ["N", 0.3333, 0.1667, 0.5058], ["N", 0.5, 0.5, 0.5058], ["N", 0.6667, 0.8333, 0.5058], ["N", 0.5, 0.0, 0.5058], ["N", 0.6667, 0.3333, 0.5058], ["N", 0.8333, 0.6667, 0.5058], ["N", 0.8333, 0.1667, 0.5058], ["Ga", 0.0, 0.5, 0.4659], ["Ga", 0.1667, 0.8333, 0.4659], ["Ga", 0.0, 0.0, 0.4659], ["Ga", 0.1667, 0.3333, 0.4659], ["Ga", 0.3333, 0.6667, 0.4659], ["Ga", 0.3333, 0.1667, 0.4659], ["Ga", 0.5, 0.5, 0.4659], ["Ga", 0.6667, 0.8333, 0.4659], ["Ga", 0.5, 0.0, 0.4659], ["Ga", 0.6667, 0.3333, 0.4659], ["Ga", 0.8333, 0.6667, 0.4659], ["Ga", 0.8333, 0.1667, 0.4659], ["N", 0.1667, 0.6667, 0.4529], ["N", 0.3333, 1.0, 0.4529], ["N", 0.1667, 0.1667, 0.4529], ["N", 0.3333, 0.5, 0.4529], ["N", 0.5, 0.8333, 0.4529], ["N", 0.5, 0.3333, 0.4529], ["N", 0.6667, 0.6667, 0.4529], ["N", 0.8333, 1.0, 0.4529], ["N", 0.6667, 0.1667, 0.4529], ["N", 0.8333, 0.5, 0.4529], ["N", 0.0, 0.8333, 0.4529], ["N", 1.0, 0.3333, 0.4529], ["Ga", 0.1667, 0.6667, 0.413], ["Ga", 0.3333, 1.0, 0.413], ["Ga", 0.1667, 0.1667, 0.413], ["Ga", 0.3333, 0.5, 0.413], ["Ga", 0.5, 0.8333, 0.413], ["Ga", 0.5, 0.3333, 0.413], ["Ga", 0.6667, 0.6667, 0.413], ["Ga", 0.8333, 1.0, 0.413], ["Ga", 0.6667, 0.1667, 0.413], ["Ga", 0.8333, 0.5, 0.413], ["Ga", 0.0, 0.8333, 0.413], ["Ga", 1.0, 0.3333, 0.413], ["N", 0.0, 0.5, 0.4], ["N", 0.1667, 0.8333, 0.4], ["N", 0.0, 0.0, 0.4], ["N", 0.1667, 0.3333, 0.4], ["N", 0.3333, 0.6667, 0.4], ["N", 0.3333, 0.1667, 0.4], ["N", 0.5, 0.5, 0.4], ["N", 0.6667, 0.8333, 0.4], ["N", 0.5, 0.0, 0.4], ["N", 0.6667, 0.3333, 0.4], ["N", 0.8333, 0.6667, 0.4], ["N", 0.8333, 0.1667, 0.4], ["Ga", 0.0, 0.5, 0.3601], ["Ga", 0.1667, 0.8333, 0.3601], ["Ga", 0.0, 0.0, 0.3601], ["Ga", 0.1667, 0.3333, 0.3601], ["Ga", 0.3333, 0.6667, 0.3601], ["Ga", 0.3333, 0.1667, 0.3601], ["Ga", 0.5, 0.5, 0.3601], ["Ga", 0.6667, 0.8333, 0.3601], ["Ga", 0.5, 0.0, 0.3601], ["Ga", 0.6667, 0.3333, 0.3601], ["Ga", 0.8333, 0.6667, 0.3601], ["Ga", 0.8333, 0.1667, 0.3601], ["N", 0.1667, 0.6667, 0.347], ["N", 0.3333, 1.0, 0.347], ["N", 0.1667, 0.1667, 0.347], ["N", 0.3333, 0.5, 0.347], ["N", 0.5, 0.8333, 0.347], ["N", 0.5, 0.3333, 0.347], ["N", 0.6667, 0.6667, 0.347], ["N", 0.8333, 1.0, 0.347], ["N", 0.6667, 0.1667, 0.347], ["N", 0.8333, 0.5, 0.347], ["N", 0.0, 0.8333, 0.347], ["N", 1.0, 0.3333, 0.347], ["H", 0.3333, 1.0, 0.3262], ["H", 0.1667, 0.1667, 0.3262], ["H", 0.3333, 0.5, 0.3262], ["H", 0.5, 0.8333, 0.3262], ["H", 0.6667, 0.6667, 0.3262], ["H", 0.6667, 0.1667, 0.3262], ["H", 0.8333, 0.5, 0.3262], ["H", 0.0, 0.8333, 0.3262], ["H", 1.0, 0.3333, 0.3262], ["Ga", 0.9964, 0.4997, 0.9994], ["Ga", 0.1665, 0.8349, 0.0015], ["Ga", 0.0023, 0.0009, 0.0004], ["Ga", 0.1611, 0.3328, 0.9982], ["Ga", 0.3284, 0.6628, 0.0008], ["Ga", 0.3351, 0.1702, 0.9989], ["Ga", 0.4952, 0.4962, 0.0024], ["Ga", 0.679, 0.8245, 0.9991], ["Ga", 0.4984, 0.995, 0.9986], ["Ga", 0.6646, 0.3335, 0.0002], ["Ga", 0.8253, 0.6754, 0.0005], ["Ga", 0.832, 0.1636, 0.9995], ["N", 0.164, 0.667, 0.0132], ["N", 0.3358, 0.0021, 0.0124], ["N", 0.1685, 0.1702, 0.0125], ["N", 0.3268, 0.4966, 0.0129], ["N", 0.5052, 0.8293, 0.011], ["N", 0.4986, 0.3309, 0.0142], ["N", 0.6571, 0.6579, 0.0162], ["N", 0.8343, 0.9973, 0.0131], ["N", 0.664, 0.164, 0.0117], ["N", 0.8315, 0.506, 0.0114], ["N", 0.9996, 0.834, 0.0135], ["N", 0.9959, 0.3333, 0.013], ["Ga", 0.1659, 0.6664, 0.053], ["Ga", 0.3344, 0.0014, 0.0525], ["Ga", 0.1675, 0.168, 0.0524], ["Ga", 0.3319, 0.4989, 0.0528], ["Ga", 0.5016, 0.8329, 0.052], ["Ga", 0.4996, 0.3327, 0.0533], ["Ga", 0.6654, 0.666, 0.0544], ["Ga", 0.8333, 0.9995, 0.0528], ["Ga", 0.6663, 0.166, 0.0522], ["Ga", 0.8331, 0.5013, 0.0522], ["Ga", 0.9998, 0.8337, 0.0532], ["Ga", 0.9999, 0.3332, 0.0525], ["N", 0.0, 0.5, 0.066], ["N", 0.1667, 0.8333, 0.066], ["N", 0.0, 0.0, 0.066], ["N", 0.1667, 0.3333, 0.066], ["N", 0.3333, 0.6667, 0.066], ["N", 0.3333, 0.1667, 0.066], ["N", 0.5, 0.5, 0.066], ["N", 0.6667, 0.8333, 0.066], ["N", 0.5, 0.0, 0.066], ["N", 0.6667, 0.3333, 0.066], ["N", 0.8333, 0.6667, 0.066], ["N", 0.8333, 0.1667, 0.066], ["Ga", 0.0, 0.5, 0.1059], ["Ga", 0.1667, 0.8333, 0.1059], ["Ga", 0.0, 0.0, 0.1059], ["Ga", 0.1667, 0.3333, 0.1059], ["Ga", 0.3333, 0.6667, 0.1059], ["Ga", 0.3333, 0.1667, 0.1059], ["Ga", 0.5, 0.5, 0.1059], ["Ga", 0.6667, 0.8333, 0.1059], ["Ga", 0.5, 0.0, 0.1059], ["Ga", 0.6667, 0.3333, 0.1059], ["Ga", 0.8333, 0.6667, 0.1059], ["Ga", 0.8333, 0.1667, 0.1059], ["N", 0.1667, 0.6667, 0.1189], ["N", 0.3333, 1.0, 0.1189], ["N", 0.1667, 0.1667, 0.1189], ["N", 0.3333, 0.5, 0.1189], ["N", 0.5, 0.8333, 0.1189], ["N", 0.5, 0.3333, 0.1189], ["N", 0.6667, 0.6667, 0.1189], ["N", 0.8333, 1.0, 0.1189], ["N", 0.6667, 0.1667, 0.1189], ["N", 0.8333, 0.5, 0.1189], ["N", 0.0, 0.8333, 0.1189], ["N", 1.0, 0.3333, 0.1189], ["Ga", 0.1667, 0.6667, 0.1588], ["Ga", 0.3333, 1.0, 0.1588], ["Ga", 0.1667, 0.1667, 0.1588], ["Ga", 0.3333, 0.5, 0.1588], ["Ga", 0.5, 0.8333, 0.1588], ["Ga", 0.5, 0.3333, 0.1588], ["Ga", 0.6667, 0.6667, 0.1588], ["Ga", 0.8333, 1.0, 0.1588], ["Ga", 0.6667, 0.1667, 0.1588], ["Ga", 0.8333, 0.5, 0.1588], ["Ga", 0.0, 0.8333, 0.1588], ["Ga", 1.0, 0.3333, 0.1588], ["N", 0.0, 0.5, 0.1718], ["N", 0.1667, 0.8333, 0.1718], ["N", 0.0, 0.0, 0.1718], ["N", 0.1667, 0.3333, 0.1718], ["N", 0.3333, 0.6667, 0.1718], ["N", 0.3333, 0.1667, 0.1718], ["N", 0.5, 0.5, 0.1718], ["N", 0.6667, 0.8333, 0.1718], ["N", 0.5, 0.0, 0.1718], ["N", 0.6667, 0.3333, 0.1718], ["N", 0.8333, 0.6667, 0.1718], ["N", 0.8333, 0.1667, 0.1718], ["Ga", 0.0, 0.5, 0.2117], ["Ga", 0.1667, 0.8333, 0.2117], ["Ga", 0.0, 0.0, 0.2117], ["Ga", 0.1667, 0.3333, 0.2117], ["Ga", 0.3333, 0.6667, 0.2117], ["Ga", 0.3333, 0.1667, 0.2117], ["Ga", 0.5, 0.5, 0.2117], ["Ga", 0.6667, 0.8333, 0.2117], ["Ga", 0.5, 0.0, 0.2117], ["Ga", 0.6667, 0.3333, 0.2117], ["Ga", 0.8333, 0.6667, 0.2117], ["Ga", 0.8333, 0.1667, 0.2117], ["N", 0.1667, 0.6667, 0.2248], ["N", 0.3333, 1.0, 0.2248], ["N", 0.1667, 0.1667, 0.2248], ["N", 0.3333, 0.5, 0.2248], ["N", 0.5, 0.8333, 0.2248], ["N", 0.5, 0.3333, 0.2248], ["N", 0.6667, 0.6667, 0.2248], ["N", 0.8333, 1.0, 0.2248], ["N", 0.6667, 0.1667, 0.2248], ["N", 0.8333, 0.5, 0.2248], ["N", 0.0, 0.8333, 0.2248], ["N", 1.0, 0.3333, 0.2248], ["H", 0.3333, 1.0, 0.2455], ["H", 0.1667, 0.1667, 0.2455], ["H", 0.3333, 0.5, 0.2455], ["H", 0.5, 0.8333, 0.2455], ["H", 0.6667, 0.6667, 0.2455], ["H", 0.6667, 0.1667, 0.2455], ["H", 0.8333, 0.5, 0.2455], ["H", 0.0, 0.8333, 0.2455], ["H", 1.0, 0.3333, 0.2455], ["O", 0.4339, 0.6357, 0.8591], ["O", 0.4637, 0.9452, 0.9613], ["O", 0.0167, 0.3177, 0.9158], ["O", 0.0604, 0.913, 0.8488], ["Nb", 0.1139, 0.4787, 0.9363], ["O", 0.7865, 0.7741, 0.9723], ["Nb", 0.1244, 0.3441, 0.831], ["Nb", 0.193, 0.2116, 0.7494], ["O", 0.5059, 0.9016, 0.7088], ["O", 0.0077, 0.005, 0.6075], ["O", 0.6789, 0.5062, 0.764], ["Hf", 0.1192, 0.4215, 0.6382], ["O", 0.1474, 0.1665, 0.7126], ["O", 0.82, 0.1332, 0.6092], ["O", 0.1462, 0.6973, 0.7815], ["O", 0.667, 0.7726, 0.7105], ["Nb", 0.2317, 0.0999, 0.8281], ["O", 0.9174, 0.4399, 0.7771], ["O", 0.2819, 0.9078, 0.7457], ["Nb", 0.1483, 0.1355, 0.628], ["O", 0.9797, 0.7485, 0.7471], ["Nb", 0.5367, 0.3996, 0.7894], ["O", 0.2717, 0.7959, 0.8613], ["O", 0.189, 0.7294, 0.6953], ["O", 0.9206, 0.5663, 0.8269], ["O", 0.5769, 0.7771, 0.9466], ["Nb", 0.5151, 0.3613, 0.9439], ["O", 0.6567, 0.3219, 0.7988], ["O", 0.5208, 0.0118, 0.6105], ["O", 0.1495, 0.4849, 0.8609], ["Nb", 0.8358, 0.3898, 0.8138], ["O", 0.0457, 0.0329, 0.9628], ["O", 0.2301, 0.9664, 0.8057], ["O", 0.3959, 0.2389, 0.8157], ["Nb", 0.9196, 0.7496, 0.8361], ["O", 0.8452, 0.6323, 0.8719], ["O", 0.1167, 0.1763, 0.8168], ["O", 0.8164, 0.6762, 0.6073], ["O", 0.2867, 0.6481, 0.963], ["Hf", 0.8602, 0.5461, 0.747], ["O", 0.165, 0.3151, 0.6092], ["O", 0.9959, 0.494, 0.9618], ["O", 0.5016, 0.4935, 0.965], ["O", 0.9598, 0.7864, 0.7998], ["O", 0.1224, 0.0406, 0.7647], ["Nb", 0.1241, 0.847, 0.7732], ["Nb", 0.4245, 0.7932, 0.94], ["O", 0.0238, 0.4836, 0.6107], ["Nb", 0.113, 0.943, 0.9372], ["O", 0.137, 0.3386, 0.9608], ["Nb", 0.4662, 0.6565, 0.6301], ["Nb", 0.9106, 0.5923, 0.6214], ["O", 0.1469, 0.1201, 0.9144], ["O", 0.9385, 0.2938, 0.8246], ["O", 0.0334, 0.5269, 0.731], ["O", 0.1332, 0.0521, 0.6612], ["Nb", 0.3286, 0.8032, 0.7228], ["O", 0.8266, 0.5149, 0.7078], ["Nb", 0.3585, 0.9618, 0.8819], ["Hf", 0.1326, 0.5139, 0.7645], ["O", 0.3079, 0.655, 0.744], ["Nb", 0.9968, 0.0913, 0.6838], ["O", 0.8544, 0.0772, 0.7071], ["Nb", 0.5991, 0.6126, 0.8599], ["Hf", 0.7399, 0.7605, 0.9308], ["O", 0.2527, 0.9473, 0.9126], ["Nb", 0.6817, 0.9094, 0.6916], ["O", 0.7081, 0.5531, 0.9277], ["O", 0.7479, 0.7524, 0.8393], ["O", 0.2326, 0.2961, 0.8617], ["O", 0.7661, 0.3691, 0.9025], ["O", 0.6444, 0.3356, 0.9629], ["O", 0.3113, 0.53, 0.6522], ["O", 0.5549, 0.4236, 0.8684], ["O", 0.8507, 0.959, 0.9211], ["O", 0.3798, 0.3203, 0.7631], ["O", 0.4245, 0.8459, 0.9028], ["Nb", 0.6245, 0.2931, 0.8781], ["O", 0.7252, 0.3105, 0.8477], ["O", 0.3074, 0.1611, 0.6103], ["O", 0.6367, 0.8281, 0.6082], ["O", 0.5032, 0.5356, 0.6105], ["O", 0.0696, 0.5914, 0.9105], ["O", 0.8373, 0.1354, 0.9635], ["O", 0.2985, 0.5913, 0.9142], ["O", 0.0529, 0.227, 0.6549], ["Nb", 0.2875, 0.6403, 0.8773], ["O", 0.6416, 0.6981, 0.8928], ["O", 0.9429, 0.628, 0.6591], ["O", 0.0781, 0.7386, 0.6056], ["O", 0.9529, 0.7819, 0.9252], ["O", 0.2051, 0.4693, 0.8043], ["O", 0.548, 0.0908, 0.8775], ["O", 0.4697, 0.2414, 0.9083], ["O", 0.6906, 0.0721, 0.6624], ["O", 0.5514, 0.52, 0.8156], ["O", 0.8536, 0.9315, 0.6687], ["Hf", 0.8815, 0.5801, 0.9074], ["O", 0.3606, 0.2028, 0.9614], ["O", 0.3728, 0.3981, 0.9155], ["Nb", 0.0016, 0.5687, 0.6911], ["Nb", 0.3008, 0.2521, 0.8931], ["O", 0.7563, 0.4108, 0.6102], ["O", 0.568, 0.8067, 0.6567], ["O", 0.0214, 0.437, 0.6726], ["O", 0.3422, 0.6748, 0.6076], ["Hf", 0.9725, 0.1443, 0.9379], ["Nb", 0.6631, 0.0018, 0.6287], ["O", 0.1147, 0.3222, 0.7576], ["O", 0.161, 0.8619, 0.9642], ["O", 0.3158, 0.1005, 0.8652]]}, "definitions": "The barrier for holes is the channel's valence edge less the insulator's, and that for electrons is the insulator's conduction edge less the channel's. By our own rule, the glass's valence edge passes over one filled level for every 20 anions, which in oxides usually puts it 0.2 to 0.7 eV under the highest, and with nitrogen can put it further. Its conduction edge passes over up to as many empty levels that are spread over fewer than ten atoms.", "run_times": ["r²SCAN and HSE06 on the channel's crystal (4 atoms): 11 s on 16 vCPUs (Intel Xeon).", "melt, quench and vibrations of the glass with PET-MAD, 6 runs (102 atoms): 2,470 to 2,648 s each on 4 vCPUs (AMD EPYC).", "r²SCAN relaxation of the glass in the DFT code, 6 runs (102 atoms): 309 to 752 s each on 16 vCPUs (AMD EPYC, Intel Xeon).", "levels of the glass in the DFT code, once with HSE06 and twice with dielectric-dependent PBE0, 6 runs (102 atoms): 361 to 757 s each on 16 vCPUs (AMD EPYC, Intel Xeon).", "melt and quench of the insulator on the channel with PET-MAD, 10 runs (279 atoms): 1,127 to 3,699 s each on 16 vCPUs (AMD EPYC).", "r²SCAN relaxation of the stack in the DFT code, 10 runs (369 atoms): 445 to 781 s each on 16 vCPUs (AMD EPYC, Intel Xeon)."]}